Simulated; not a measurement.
{"what": "Modifying a surface, as before an etch: added HCl, on GaN(10-10), with one NH₂ on each top Ga and one H on each top N", "coverage": "4 HCl molecules in the cell, which is 4.1 per nm², or 2/3 for each (1×1) cell of the unreconstructed face", "series": "The coverage changes, through 1, 2, 4, 6 and 8 in the cell.", "method": "Plane-wave PAW DFT in our DFT code, with a smooth cutoff centred on 570 eV, a Γ-centred 2×2 mesh, a dipole correction, and Gaussian smearing of 0.02 eV, extrapolated to zero. Slabs and gases were relaxed in r²SCAN+rVV10. RPBE, rev-vdW-DF2 and HSE06 are single points on the r²SCAN+rVV10 structures and lattice, and of those only rev-vdW-DF2 has dispersion. The cell keeps the untreated lattice, so a modified layer can be strained. Energies have no zero-point, thermal or spin–orbit terms, and none is a barrier. Each slab's energy had a search for lower electronic states, spin-polarised ones included (a lighter one in HSE06). Each gas is the lowest of a few shapes, in each functional's own lowest spin, which needn't be the measured ground state.", "starting_surface": "Ga₄₈H₃₆N₆₀, over 98.6 Å². The slab was cut from the bulk crystal, with 4 bilayers and the same ending on its back. That and the lowest 2 bilayers are held. The best arrangements from annealing with the learned potential PET-MAD-S were at most 0.01 eV lower in DFT.", "search": "Basin hopping with short anneals, on the learned potentials PET-MAD-XS and PET-MAD-S (1.6), which have no spin, tried 8,328 structures, with the added atoms on the surface, in its bonds and beneath it. The lowest structures on like materials, at a neighbouring coverage (after a further search) and with other added elements were also tried here, first on a learned potential. The surface's own atoms could move, but none was added or lost. A structure didn't count if a molecule had come off (but for a hydride that hydrogen bonds hold), if two like added atoms had bonded, if one lay among the held atoms, or if it stood over 6 Å above the starting top. DFT calculated 16 of them and relaxed 5, with PET-MAD-S choosing the optimiser's steps. The lowest in this cell needn't be the real surface's form, nor one that it can reach.", "known_errors": "This surface's values haven't been checked against measurements. On elemental metals, r²SCAN+rVV10 overbound 14 measured adatoms by a mean 12% of their bonds (0.41 eV), and RPBE erred by 5%. Against nine measured enthalpies of reactions among main-group gases, the bare electronic energies were off by a mean 2% (0.16 eV) in r²SCAN+rVV10, 8% in RPBE, 5% in rev-vdW-DF2 and 2% in HSE06. Against four of tungsten's fluorides, which also lack spin–orbit coupling, r²SCAN+rVV10 overbound by a mean 7% (0.9 eV). Removal energies haven't been checked against measurements, and aren't etch rates. They can jump by several eV between coverages, with how well the hole heals. Of about 1,600 whose remaining atoms another calculation also reached, a fifth were over 10% lower with the rest in its lowest known form. RPBE's removal energies can be far below the others'. In one test each on Si, TiN and HfO₂, relaxing the slabs in RPBE at its own volume raised them by 1, 5 and 19% (up to 0.65 eV), which closed under a fifth of that difference. A second search, twice as hard and from another seed, ended over 0.05 eV a cell above or below the first in 3 of 78 plain overlayers, and in 33 of 76 rebuilt layers. Those 33 differed by a median 3% of the mean reaction energy (0.04 eV), and four by over 10%. On the same structures and one k-point, VASP differed from our DFT code by a mean 0.7% in both 173 reaction energies (0.01 eV) and 100 removal energies (0.03 eV).", "lowest_structure_in_r²SCAN+rVV10": "The added atoms lie on the surface, and break none of its back bonds. Still whole: 0 of the 4 HCl. Formed, and still on the surface: 4 NH₃ (4 bonded to an atom of the surface).", "reaction_energies_eV (negative is downhill)": [{"reaction": "HCl(g) → HCl(surface, split or whole)", "mean_from_the_starting_surface": {"r²SCAN+rVV10": -1.75, "RPBE": -0.99, "rev-vdW-DF2": -1.6, "HSE06": -1.43}, "methods_on_its_sign": "they agree", "mean_from_2_to_4_in_the_cell": {"r²SCAN+rVV10": -1.73, "RPBE": -0.86, "rev-vdW-DF2": -1.57, "HSE06": -1.38}}], "taking_off_an_atom": {"about": "The energy to take one atom of the surface into the gas, alone or with ligands from within 5 Å. PET-MAD-S ranked up to 12 unlike atoms that have enough within that reach, mostly with only their own and the nearest others, and DFT relaxed what the easiest of those left behind. That had no further search, so each value is an upper bound on its reaction's energy in this cell. A lone atom was taken from a modified site. Bonds and moves are net changes, since a like atom can drop into the hole. Only these products were tried.", "from_this_surface": [{"leaves_as": "GaCl₃(g)", "its_unpaired_electrons_in_r²SCAN+rVV10": 0, "energy_eV": {"r²SCAN+rVV10": 5.04, "RPBE": 2.11, "rev-vdW-DF2": 4.52, "HSE06": 3.83}, "methods_on_the_sign": "they agree", "bonds_cut": {"Ga–N": 4}, "its_ligands": "It had none of its 3 ligands, and took 3 from other atoms.", "atoms_tried": 2, "largest_move_of_the_rest_Å": 2.6}, {"leaves_as": "NH₃(g)", "its_unpaired_electrons_in_r²SCAN+rVV10": 0, "energy_eV": {"r²SCAN+rVV10": 1.07, "RPBE": 0.27, "rev-vdW-DF2": 0.96, "HSE06": 0.75}, "methods_on_the_sign": "they agree", "bonds_cut": {"Ga–N": 1}, "net_bonds_gained_by_the_rest": {"Ga–Cl": 1}, "its_ligands": "It had 3 of its 3 ligands already.", "atoms_tried": 12, "largest_move_of_the_rest_Å": 2.4}]}, "the_modified_layer": {"about": "All in r²SCAN+rVV10, as means over each group. For the surface's own atoms, two numbers are the values before and after the modification. Bonds are judged by distance. A back bond joins two of the starting surface's atoms, other than H and terminal groups, and counts as broken once it's 25% longer or another atom has gone into it. ICOHP (more negative for a stronger covalent bond, and not a bond energy) and the bond order ICOBI come from our DFT code's own, still provisional projection, and compare only between bonds of the same elements. Bader's charges are left out where their basins are in doubt. Löwdin's depend on the projection, and show only trends.", "added_atoms": [{"atoms": "4 Cl, held by hydrogen bonds alone", "Bader_charge_e": -0.75, "Löwdin_charge_e": -0.59}, {"atoms": "4 H, bonded to 1 N", "height_over_those_Å": 0.29, "Bader_charge_e": 0.47, "Löwdin_charge_e": 0.32, "H–N": {"length_Å": 1.042, "range_Å": [1.02, 1.07], "ICOHP_eV": -8.56, "ICOBI": 0.77}}], "lowest_and_highest_added_atom_over_the_starting_top_Å": [-0.46, 0.22], "mean_distance_to_the_nearest_like_added_atom_Å": {"Cl": 3.57, "H": 4.01}, "the_surface's_atoms": [{"atoms": "4 N, bonded to 1 H of the added atoms", "rise_Å": 0.12, "Bader_charge_e": [-1.31, -1.29], "change_of_Löwdin_charge_e": 0.21}], "broken_back_bonds_in_the_cell": 0, "held_by_hydrogen_bonds_alone": {"Cl⁻": 4}}, "levels_eV": {"about": "The edges are the highest filled and lowest empty levels on the mesh, from the vacuum over the top face. The whole slab's are often states of its untreated back, so the upper half's take only levels with a third or more of their weight above about the starting slab's middle, and can jump by 1 eV or more as a level crosses that share. They are a thin slab's, which may be surface states, and aren't the bulk's ionisation energy or electron affinity.", "edges": {"r²SCAN+rVV10": {"before": {"whole_slab": [-5.07, -2.49], "upper_half": [-5.35, -2.49]}, "after": {"whole_slab": [-7.4, -4.89], "upper_half": [-7.4, -4.89]}}, "HSE06": {"before": {"whole_slab": [-5.7, -2.14], "upper_half": [-5.94, -2.14]}, "after": {"whole_slab": [-8.05, -4.59], "upper_half": [-8.05, -4.59]}}}, "rise_of_the_vacuum_level_over_the_held_atoms'_potential": {"r²SCAN+rVV10": 2.46, "RPBE": 2.41, "rev-vdW-DF2": 2.38, "HSE06": 2.52}}, "other_structures": {"others_that_r²SCAN+rVV10_relaxed_to_within_0.01_to_0.2_eV_a_cell": 1, "some_with_other_sites_or_bonds (which needn't be the next lowest)": [{"r²SCAN+rVV10_energy_above_this_one_eV_a_cell": 0.86, "added_atoms": "4 H bonded to 1 N; 2 Cl bonded to 1 Ga; 2 Cl held by hydrogen bonds alone. Broken bonds of the surface's own: 2."}]}, "structure": {"about": "Relaxed in r²SCAN+rVV10, in Cartesian Å, and without its 96 deepest atoms.", "cell": [[10.845, 0.0, 0.0], [-4.937, 9.095, 0.0], [0.0, 0.0, 34.0]], "added": ["Cl 5.55 2.66 16.28", "Cl 3.15 7.11 16.26", "Cl -4.58 8.81 16.26", "Cl -2.12 4.37 16.26", "H 9.33 1.26 15.84", "H 3.73 3.54 15.78", "H 6.96 5.47 15.75", "H -1.01 7.84 15.60"], "others": ["H 5.65 6.48 16.03", "H 7.74 1.74 16.00", "H -0.13 3.26 15.99", "H 5.40 0.38 15.98", "H 2.95 4.99 15.96", "H -2.69 7.83 15.96", "H 5.51 4.82 15.80", "H -1.89 6.38 15.79", "H 0.66 1.84 15.76", "H 1.21 8.04 15.76", "H 8.15 0.14 15.75", "H 2.03 3.58 15.59", "N 8.38 1.12 15.49", "N 5.99 5.68 15.48", "N -1.95 7.35 15.43", "N 2.95 4.11 15.43", "N 0.56 2.79 15.41", "N 0.46 8.63 15.41", "H 7.16 3.46 14.45", "H 4.70 8.01 14.44", "H 4.45 1.97 14.43", "H -0.97 4.92 14.43", "H 1.98 6.53 14.43", "H 1.49 0.38 14.43", "Ga 0.17 3.01 13.60", "Ga 0.49 9.07 13.60", "Ga 5.75 6.06 13.57", "Ga 8.22 1.50 13.56", "Ga -2.29 7.58 13.54", "Ga 2.94 4.53 13.54", "N 7.30 3.20 13.46", "N 4.83 7.75 13.46", "N 4.49 1.69 13.44", "N 2.02 6.24 13.44", "N 1.72 0.18 13.44", "N -0.75 4.73 13.44", "N 4.66 4.74 12.66", "N 7.45 6.25 12.66", "N 9.91 1.71 12.65", "N 7.13 0.20 12.65", "Ga 5.58 3.03 12.61", "Ga -2.47 4.55 12.61", "N 1.86 3.23 12.61", "N -0.61 7.78 12.61", "Ga 3.11 7.59 12.61", "Ga 10.84 0.01 12.61", "Ga 2.78 1.54 12.60", "Ga 0.31 6.09 12.60"]}, "run_times": ["r²SCAN+rVV10 relaxation of the starting surface in our DFT code, with other functionals' single points (144 atoms): 1,325 s on 16 vCPUs (Intel Xeon).", "r²SCAN+rVV10 relaxations of a gas in our DFT code, with other functionals' single points, 3 runs (2 to 4 atoms): 56 to 291 s each on 8 vCPUs (AMD EPYC).", "r²SCAN+rVV10 relaxations with the treatment undone, in our DFT code (144 atoms): 157 s on 16 vCPUs (AMD EPYC).", "HSE06 single points in our DFT code, from r²SCAN+rVV10's states, 2 runs (144 to 152 atoms): 49 to 99 s each on one H100.", "basin hopping on the learned potentials PET-MAD-XS and PET-MAD-S (1.6), 4 runs (152 atoms): 3,998 to 6,164 s each on 16 vCPUs (AMD EPYC, Intel Xeon).", "r²SCAN+rVV10 relaxations of a coverage's candidates in our DFT code, with other functionals' single points (152 atoms): 1,345 s on 16 vCPUs (AMD EPYC).", "relaxations with a learned potential, and not DFT, 3 runs (152 atoms): 1 to 4 s each on one shared H100.", "r²SCAN+rVV10 relaxations of the surfaces that products leave behind, in our DFT code, with other functionals' single points (148 atoms): 2,178 s on 16 vCPUs (AMD EPYC)."]}